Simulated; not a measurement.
{"formula": "SrCoNb2N4", "space_group": "Cmcm", "property": "band gap", "method": {"name": "HSE06, without phonons or spin–orbit coupling", "program": "dft", "known_error": "In our tests HSE06 left no gap in two magnets that are measured to have one of about 1 eV or more."}, "notes": ["The calculation keeps the crystal's symmetry, so it could miss a gap that needs orbitals or charges to order, or atoms to pair.", "The remaining notes are on the crystal's structure and ground state.", "r²SCAN can give a metal moments that are too large, or that the real one lacks, and can choose the wrong order.", "r²SCAN puts the magnetic metals Cr, Fe and Co too low in energy beside many of their compounds, so this crystal's energy above the hull may be too high."], "caution": "The crystal's structure or ground state is in some doubt; see the notes after the results.", "values": {"band_gap_eV": 0.0}, "structure": {"cell": {"a": 3.187, "b": 10.842, "c": 10.862}, "sites": [["Sr", "4c", 0, 0.1043, 0.25], ["Co", "4c", 0, 0.8359, 0.25], ["Nb", "8f", 0, 0.3684, 0.0516], ["N", "4a", 0, 0, 0], ["N", "4c", 0, 0.4299, 0.25], ["N", "8f", 0, 0.2679, 0.6059]], "relaxed_in": "r²SCAN", "starting_structure": "a calculated one from the Alexandria database"}, "ground_state": {"method": "r²SCAN", "program": "dft", "energy_above_hull_meV_per_atom": 47, "band_gap_eV": 0.0, "magnetic_order": "antiferromagnetic"}, "notes_on_the_results": {"notes": ["The bands touch, cross or nearly do, so any gap is under 0.05 eV.", "The band edges aren't followed once the gap has closed, so how far the bands overlap or have crossed is unknown.", "The remaining notes are on the crystal's structure and ground state.", "The ground state's bands, in r²SCAN, touch or overlap only slightly, and that functional can close a real gap."]}, "run_times": {"this_property": ["HSE06 single point with band energies, 2 runs (16 atoms, 96 k-points, bands at 5 k-points, spin-polarised): 96 s to 1.8 min each on 16 vCPUs (AMD EPYC).", "PBEsol+U single point, 5 runs (16 atoms, 12 k-points, spin-polarised): 11 to 37 s each on 4 vCPUs (AMD EPYC), summing to 92 s.", "PBEsol+U search for the lowest filling of the orbitals (16 atoms, 12 k-points, spin-polarised, light settings): 80 s on 4 vCPUs (AMD EPYC).", "PBEsol+U single point (16 atoms, 12 k-points, spin-polarised): 17 s on 4 vCPUs (AMD EPYC).", "Together these used 67 vCPU-minutes."]}}